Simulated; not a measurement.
{"formula": "KRuV2O8", "space_group": "C2/m", "property": "refractive index and optical absorption", "method": {"name": "r²SCAN by independent particles, moved to HSE06's gap, without excitons, local fields, phonons or spin–orbit coupling", "program": "dft", "known_error": "We have no test on magnets, and in our tests on 54 other crystals with direct gaps over 1.2 eV, it missed the refractive index measured below the gap by 3% on average."}, "notes": ["The onsets share the error of HSE06's gap. In our one test on a magnet of a 4d or 5d metal HSE06's gap was about 2 eV wider than the measured one, and in 44 magnetic insulators of 3d metals it missed by 0.7 eV on average.", "The remaining notes are on the crystal's structure and ground state.", "r²SCAN can choose the wrong magnetic order, or give one to a crystal that really has none."], "caution": "Some of these results are doubtful; see the notes after them.", "values": {"refractive_index_at_long_wavelengths": 2.21, "electronic_permittivity": 4.87, "refractive_index_at_589_nm": 2.45, "refractive_index_at_589_nm_by_polarisation": {"at 29° from c": 2.29, "at 26° from a": 2.36, "nearly perpendicular to the ac plane": 2.71}, "birefringence_at_long_wavelengths": 0.16, "birefringence_at_589_nm": 0.424, "abbe_number": null, "onset_of_direct_absorption_at_1_per_μm_eV": 2.27, "onset_above_band_gap_eV": 0.01, "onset_of_direct_absorption_at_10_per_μm_eV": 2.58, "direct_absorption_at_589_nm_per_μm": 0, "efficiency_of_an_ideal_solar_cell_0.5_μm_thick_by_direct_absorption_percent": 16.1}, "structure": {"cell": {"a": 8.744, "b": 5.592, "c": 7.65, "beta": 93.65}, "sites": [["K", "2a", 0, 0, 0], ["Ru", "2c", 0, 0, 0.5], ["V", "4i", 0.3698, 0, 0.7035], ["O", "4i", 0.2177, 0, 0.5489], ["O", "4i", 0.3137, 0, 0.9001], ["O", "8j", 0.0198, 0.2401, 0.3223]], "relaxed_in": "r²SCAN", "starting_structure": "a calculated one from the Alexandria database"}, "ground_state": {"method": "r²SCAN", "program": "dft", "energy_above_hull_meV_per_atom": 15, "magnetic_order": "antiferromagnetic"}, "notes_on_the_results": {"notes": ["Every transition is moved up by 1.20 eV, which makes the least direct gap 2.27 eV, as in HSE06. That is also its band gap, to within 0.02 eV.", "The transition across r²SCAN's least direct gap is weak: its Kane energy 2|p|²/m is 0.13 eV, as a mean over polarisations. No transition at that point up to 3.0 eV higher has a mean Kane energy of 1 eV.", "Some polarisation reaches 1 per μm at 2.27 eV, and at 2.80 eV all of them do, a spread of 0.53 eV. The first polarisation lies at 14° from b and the last along c, 88° apart.", "Up to 9 eV, the mean ε₂, smoothed by 0.1 eV, has peaks of 3.2 at 2.8 eV, 6.1 at 3.8 eV, 4.7 at 6.4 eV and 4.4 at 8.4 eV.", "The mean index rises by 0.4945 from 656 to 486 nm, for an Abbe number of 2.9, which doesn't count, since the crystal absorbs at or near those wavelengths.", "The mean indices, the absorption, its onsets and the efficiency are from n and k averaged over the three principal polarisations, whose permittivities are the eigenvalues of the complex tensor. The electronic permittivity is the mean of those eigenvalues in the static limit, and so needn't be the mean index squared.", "Sunlight (AM1.5G) offers 9.6 mA/cm² above the band gap of 2.26 eV, of which a film 500 nm thick on a mirror, with no reflection at its front, absorbs 8.9. With only the radiative loss of a perfect absorber with that gap, a film's efficiency would be 16.1%. That is as uncertain as the absorption near the edge.", "The shift exceeds the gap that it corrects, so the strength of the absorption near the edge is uncertain. Where that absorption is strong, the index is uncertain too, even at long wavelengths. In a magnet one shift for all transitions is crude, and those within an ion's own shell, which colour many such crystals, are missing.", "The remaining notes are on the crystal's structure and ground state.", "The crystal's relaxation began in space group P-3m1 with 12 atoms in the primitive cell, and didn't keep that symmetry.", "Without a U, the gap in r²SCAN of a compound with moments on an open d shell can be several times too narrow.", "The ground state leaves out spin–orbit coupling, which is strong on Ru, and can change or remove the moments, and with them the order and any gap."]}, "run_times": {"this_property": ["HSE06 single point with band energies (24 atoms, 24 k-points, bands at 6 k-points, spin-polarised): 2.9 min on 16 vCPUs (Intel Xeon).", "PBEsol+U single point (24 atoms, 12 k-points, spin-polarised): 69 s on 4 vCPUs (Intel Xeon).", "PBEsol+U single point (24 atoms, 12 k-points, spin-polarised): 16 s on 16 vCPUs (Intel Xeon).", "HSE06 single point with band energies, 2 runs (24 atoms, 24 k-points, bands at 6 k-points, spin-polarised): 11 to 22 min each on 16 vCPUs (Intel Xeon).", "PBEsol+U search for the lowest filling of the orbitals (24 atoms, 12 k-points, spin-polarised, light settings): 16 s on 4 vCPUs (Intel Xeon).", "r²SCAN single point with independent-particle optics (24 atoms, 120 k-points, 108 empty bands, k·p interpolation between the k-points, spin-polarised): 59 min on 16 vCPUs (Intel Xeon).", "r²SCAN single point with independent-particle optics (24 atoms, 120 k-points, 1 k-point for the optics, 62 empty bands, spin-polarised): 2.5 min on 4 vCPUs (Intel Xeon).", "Together these used 26 vCPU-hours."]}}